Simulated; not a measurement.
{"formula": "NiP2", "space_group": "C2/c", "property": "the band gap in the modified Becke–Johnson potential, a semilocal stand-in for a hybrid", "method": {"name": "the mBJ potential, starting from the crystal as relaxed in r²SCAN", "program": "VASP 6.6.1", "run_in": "mBJ", "in_general": "Tran and Blaha's potential (2009) is made for gaps. It is self-consistent on the ground state's structure and magnetic order, without spin–orbit coupling. In our tests against measured gaps, it erred by 0.2 eV without bias for 29 common s–p semiconductors, where r²SCAN was 0.55 too low. mBJ averaged 0.7 too low for wide-gap insulators, 0.4 for empty d shells and 1.3 for copper(I). Open d shells can be far off. VASP gives the potential and its levels, and our own scripts find the band edges.", "caveats": ["The authors of mBJ fitted its two parameters to the measured band gaps of 23 solids, and this crystal may have been among them."]}, "structure": {"cell": {"a": 6.472, "b": 5.574, "c": 5.596, "beta": 119.16}, "sites": [["Ni", "4c", 0.25, 0.25, 0], ["P", "8f", 0.1953, 0.115, 0.3332]], "relaxed_in": "r²SCAN", "starting_structure": "a measured one from the Crystallography Open Database"}, "values": {"band_gap_in_mBJ_in_eV": 0.53, "excess_of_the_least_direct_gap_over_the_band_gap_in_mBJ_in_eV": 0.06}, "notes_on_the_results": {"notes": ["Band gap in mBJ, by VASP, on the structure that r²SCAN gave: 0.53 eV, indirect, from a point near k = (0.47, 0.12, −0.48) to a point near k = (0.5, 0, −0.61). At their nearest, the two edges' k-points lie 0.21 Å⁻¹ apart. The least direct gap is 0.59 eV, at a point near k = (0.51, 0, −0.61). Here k is in the reciprocal axes of the conventional cell.", "The potential's strength c, which follows from the cell's mean of |∇ρ|/ρ, is 1.19. Becke and Johnson's own potential has c = 1.", "Band gap in r²SCAN itself, by our DFT code in the ground state: 0.49 eV, indirect, from a point near k = (0.45, 0.22, −0.44) to a point near k = (0.5, 0, −0.62)."]}, "run_times": {"this_calculation": ["VASP, mBJ ground state and band-edge search (6 atoms, 216 k-points): 2.0 min on 16 vCPUs (AMD EPYC)."]}}